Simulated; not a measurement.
{"formula": "MnCu6Zn2", "space_group": "C2/m", "property": "magnetic ground state among collinear orders", "method": {"name": "r²SCAN", "program": "dft", "known_error": "On metals of V to Ni other than oxides and halides in our tests, it told rightly whether a magnet has a net moment or is an antiferromagnet in 82 of 96, made strong magnets' net moments 14% too large on average, and gave moments to 13 of 22 that have no magnetic order. Its competing phases and elements may have used any of our builds. Put on one zero, their energies agreed within 0.13 meV per atom in nine of ten, but about one magnetic run in fifty ended in another state."}, "notes": ["The moments are spins alone, and a site's is that within a sphere whose radius is about 0.4 of its atom's shortest bond.", "A label such as Cu3 counts that element's sites, in the structure's order.", "Plain r²SCAN's moments in the antiferromagnetic metals that we tested were about right where the measured ones are large, but 1 to 2 μB too high where those are about 2 μB or less. Plain r²SCAN also gives moments, small or large, to many metals that have no magnetic order."], "caution": "Some of these results are doubtful; see the notes after them.", "structure": {"cell": {"a": 8.157, "b": 3.633, "c": 7.812, "beta": 107.85}, "sites": [["Mn", "2a", 0, 0, 0], ["Cu", "4i", 0.0052, 0, 0.3385], ["Cu", "4i", 0.3364, 0, 0.4447], ["Cu", "4i", 0.3362, 0, 0.1138], ["Zn", "4i", 0.3246, 0, 0.7686]], "relaxed_in": "r²SCAN", "starting_structure": "a calculated one from the Alexandria database"}, "values": {"magnetic_order": "antiferromagnetic", "kind_of_order_is_decided_in_this_method": true, "net_moment_μB_per_formula_unit": 0.0, "site_moments_μB": {"Mn": [3.82, -3.82], "Cu3": [0.07, -0.07]}, "list_of_orders": [{"order": "the ground state's order (spins opposed in none of the Mn–Mn pairs at 3.66 Å, none at 4.47 Å and all at 7.78 Å)", "energy_meV_per_magnetic_atom": -45}, {"order": "parallel spins", "energy_meV_per_magnetic_atom": 0}, {"order": "spins opposed in all of the Mn–Mn pairs at 3.66 Å, half at 4.47 Å and all at 7.78 Å", "energy_meV_per_magnetic_atom": 35}, {"order": "spins opposed in half of the Mn–Mn pairs at 3.66 Å, 3/4 at 4.47 Å and all at 7.78 Å", "energy_meV_per_magnetic_atom": 40}]}, "ground_state": {"method": "r²SCAN", "program": "dft", "energy_above_hull_meV_per_atom": 24}, "notes_on_the_results": {"notes": ["By their coarse meshes of k-points, the list's energies can be several meV off.", "Spins are parallel out to 7.27 Å, and opposed in all of the Mn–Mn pairs at 7.81 Å and in all at 7.84 Å. The spins form alternating (001) layers, 7.4 Å apart.", "This is the lowest state found from eight collinear starts. The list's distances and energies, per Mn, are from rougher runs with fewer k-points, on the structure relaxed from parallel spins. With the two compared states relaxed and with the full k-points, this state lies 44 meV per Mn below parallel spins. The list leaves out further states, from +47 up."]}}